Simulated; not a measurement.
{"formula": "AuIrSe4", "space_group": "P2/m", "property": "Mössbauer parameters", "of": {"nucleus": "193Ir"}, "method": {"name": "r²SCAN", "program": "dft", "known_error": "These runs use's own PAW data, which differ from the ground state's."}, "notes": ["Spin–orbit coupling is left out, which can move the gradients at and beside Au and Ir. In our tests it moved some heavy elements' by next to nothing, and Bi's in Bi₂Se₃ by over half."], "caution": "The crystal's structure or ground state is in some doubt; see the notes after the results.", "values": {"sites": {"Ir": {"isomer_shift_mm_per_s": -0.73, "quadrupole_splitting_mm_per_s": 1.11, "Vzz_1e21_V_per_m2": 7.11, "asymmetry": 0.28, "Vzz_axis": "at 50° to its shortest bond (to Se)"}}}, "structure": {"cell": {"a": 4.908, "b": 3.737, "c": 7.24, "beta": 91.61}, "sites": [["Au", "1a", 0, 0, 0], ["Ir", "1f", 0, 0.5, 0.5], ["Se", "2m", 0.2975, 0, 0.3967], ["Se", "2n", 0.208, 0.5, 0.8182]], "relaxed_in": "r²SCAN", "starting_structure": "a calculated one from the Alexandria database"}, "ground_state": {"method": "r²SCAN", "program": "dft", "energy_above_hull_meV_per_atom": 0, "magnetic_order": "none"}, "notes_on_the_results": {"notes": ["The parameters are for atoms at rest. Velocities are for the γ ray of 73 keV. The splitting has the sign of eQVzz, for the ground level's tabulated quadrupole moment Q of +751 mb (Stone, IAEA, INDC(NDS)-0833, 2021).", "By Löwdin's projections in the DFT code, Ir's d orbitals hold 7.91 electrons, and dxy + dx²−y² − (dxz + dyz)/2 − dz² is 0.00, with z along the axis of Vzz. These counts move charge from anions to cations, so they compare only between sites with like neighbours, and to about 0.03 electron. A positive imbalance makes Vzz more positive, but uneven p orbitals, which aren't counted, often outweigh it.", "The isomer shift is against Ir metal, from the density at the nucleus by a straight line that is fitted to the measured shifts of 7 sites. So few sites make the known error itself unsure, and five of them are complex ions, which we calculated in salts of our own choice.", "The remaining notes are on the crystal's structure and ground state.", "In r²SCAN, a gap as narrow as this crystal's is often half the real one, or less."]}, "run_times": {"this_property": ["r²SCAN single point with electric field gradients (6 atoms, 288 k-points): 34 s on 4 vCPUs (Intel Xeon).", "r²SCAN single point (6 atoms, 288 k-points): 16 s on 4 vCPUs (AMD EPYC).", "Together these used 3.3 vCPU-minutes."]}}